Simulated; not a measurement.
{"formula": "AlSbI6", "space_group": "C2/m", "property": "refractive index and optical absorption", "method": {"name": "r²SCAN+rVV10 by independent particles, moved to HSE06's gap, without excitons, local fields, phonons or spin–orbit coupling", "program": "dft", "known_error": "In our tests on three crystals of molecules or rare-gas atoms the refractive index was 6 to 9% too high, partly because their relaxed cells are denser than the measured ones."}, "notes": ["Local fields, which are strong in a molecule or a molecular ion, would lower the index most along its bonds, and can halve the birefringence. If p, d or f levels of Sb and I form a band edge, spin–orbit coupling mixes them, which can brighten a weak or forbidden transition, though not one that parity forbids, and can shrink the spread between polarisations.", "The onsets rest on HSE06's gap, which is too narrow in such crystals, and leave out excitons, which lower a real edge and so take back much of that error, or reverse it. In our two tests, that gap lay 0.3 and 0.4 eV above the measured edge of absorption.", "Coordinates of k are in the reciprocal axes of the conventional cell.", "The remaining notes are on the crystal's structure and ground state.", "In a crystal of molecules, the gap in r²SCAN+rVV10 was typically 35 to 45% narrower than by G₀W₀ in our tests.", "With spin–orbit coupling a gap in r²SCAN+rVV10 is usually too narrow, so it needn't be nearer the real one than the gap without."], "caution": "Some of these results are doubtful; see the notes after them.", "structure": {"cell": {"a": 15.704, "b": 13.087, "c": 7.286, "beta": 115.61}, "sites": [["Al", "4i", 0.2034, 0, 0.369], ["Sb", "4g", 0, 0.199, 0], ["I", "4i", 0.1473, 0, 0.9805], ["I", "4i", 0.378, 0, 0.5551], ["I", "8j", 0.1165, 0.3339, 0.9314], ["I", "8j", 0.1307, 0.1593, 0.4605]], "relaxed_in": "r²SCAN+rVV10", "starting_structure": "a measured one from the Crystallography Open Database"}, "values": {"refractive_index_at_long_wavelengths": 2.26, "electronic_permittivity": 5.12, "refractive_index_at_589_nm": 2.45, "refractive_index_at_589_nm_by_polarisation": {"along b": 2.37, "at 29° from c": 2.44, "at 55° from a": 2.54}, "birefringence_at_long_wavelengths": 0.106, "birefringence_at_589_nm": 0.173, "abbe_number": null, "onset_of_direct_absorption_at_1_per_μm_eV": 2.74, "onset_above_band_gap_eV": 0.06, "onset_of_direct_absorption_at_10_per_μm_eV": 3.0, "direct_absorption_at_589_nm_per_μm": 0, "efficiency_of_an_ideal_solar_cell_0.5_μm_thick_by_direct_absorption_percent": 8.0}, "ground_state": {"method": "r²SCAN+rVV10", "program": "dft", "energy_above_hull_meV_per_atom": 5, "magnetic_order": "none"}, "notes_on_the_results": {"notes": ["Every transition is moved up by 0.46 eV, which makes the least direct gap 2.68 eV, as in HSE06. That is also its band gap.", "The transition across r²SCAN+rVV10's least direct gap, at the zone-boundary point k = (1, 0, −0.5), is weak: its Kane energy 2|p|²/m is 0.62 eV, as a mean over polarisations. The first transition at that point whose mean Kane energy is 1 eV or more lies 0.71 eV higher.", "Some polarisation reaches 1 per μm at 2.69 eV, and at 2.96 eV all of them do, a spread of 0.27 eV. The first polarisation lies at 56° from a and the last at 31° from c, 90° apart.", "Up to 10 eV, the mean ε₂, smoothed by 0.1 eV, has peaks of 6.2 at 4.1 eV, 5.1 at 7.0 eV and 6.3 at 8.1 eV.", "The mean index rises by 0.2037 from 656 to 486 nm, for an Abbe number of 7.1, which doesn't count, since the crystal absorbs at or near those wavelengths.", "Sunlight (AM1.5G) offers 4.2 mA/cm² above the band gap of 2.68 eV, of which a film 500 nm thick on a mirror, with no reflection at its front, absorbs 3.6. With only the radiative loss of a perfect absorber with that gap, a film's efficiency would be 8.0%.", "Spin–orbit coupling, which is left out, narrows the least direct gap by 0.17 eV, and may move the onsets by as much."]}, "run_times": {"this_property": ["HSE06 single point with band energies (16 atoms, 18 k-points, bands at 6 k-points): 36 s on 32 vCPUs (Intel Xeon).", "r²SCAN+rVV10 single point with independent-particle optics (16 atoms, 30 k-points, 232 bands, k·p interpolation between the k-points): 4.5 min on 4 vCPUs (Intel Xeon).", "r²SCAN+rVV10 single point with independent-particle optics (16 atoms, 30 k-points, 1 k-point for the optics, 36 empty bands): 35 s on 16 vCPUs (Intel Xeon).", "Together these used 46 vCPU-minutes."]}}